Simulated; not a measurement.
{"formula": "Y2CuSn3", "space_group": "Fmmm", "property": "optical response and colour of a metal", "method": {"name": "r²SCAN", "program": "dft", "known_error": "In our tests on 21 metals, its reflectance near 633 nm missed the measured one by 4 percentage points in the median, but by 19 to 28 in copper, TiN and AuAl₂, and in an earlier test by 38 in VN."}, "notes": ["The spectrum is that of independent particles, without local fields or spin–orbit coupling. The free electrons' damping isn't calculated, but taken as 0.1 eV. The transitions between bands are smeared by 0.1 eV, and their lifetimes, which would smooth peaks and dips, are left out.", "A reflectance is a flat surface's at normal incidence, and the colour is that of its mirror reflection in daylight. They and ε are means over polarisations. The film is free-standing and has that mean ε, and the sunlight is AM1.5G. The sphere is far smaller than the wavelength, and a value for a range is a mean over photon energy.", "The lowest plasmon is taken as the first energy at which ε₁ rises through zero with an ε₂ under 2, or under 5 if that zero is sharp. The strongest peak of energy loss can lie far higher. Over 8 eV ε₁ often grazes zero, so the plasmon can be many eV wide, and another zero could have counted. Its energy hasn't been tested against measurement."], "structure": {"cell": {"a": 8.257, "b": 9.056, "c": 15.719}, "sites": [["Y", "8f", 0.25, 0.25, 0.25], ["Y", "8g", 0.2385, 0, 0], ["Cu", "8i", 0, 0, 0.329], ["Sn", "8i", 0, 0, 0.1725], ["Sn", "16m", 0, 0.2283, 0.4122]], "relaxed_in": "r²SCAN", "starting_structure": "a guess, made by putting other elements into a known structure and scaling its cell"}, "values": {"unscreened_plasma_energy_of_free_electrons_eV": 3.08, "least_unscreened_plasma_energy_over_polarisations_eV": 2.65, "polarisation_of_plasmon_and_onset": "along b", "lowest_plasmon_eV": 13.69, "interband_onset_eV": null, "reflectance_percent": {"450 nm": 51, "550 nm": 57, "633 nm": 60, "650 nm": 60}, "permittivity_at_633_nm": {"ε1": -1.8, "ε2": 27}, "interband_ε2": {"0.5 eV": 34, "0.75 eV": 18, "1 eV": 20, "1.25 eV": 26, "1.5 eV": 32, "2 eV": 26, "3 eV": 15, "5 eV": 7.7}, "plasmonic_quality_−ε1/ε2_at_633_nm": 0.07, "colour_CIELAB": {"L*": 80, "a*": 1, "b*": 5, "C*": 5}, "sunlight_absorbed_by_an_opaque_piece_percent": 45, "daylight_through_a_10_nm_film_percent": 21, "width_of_hyperbolic_range_eV": 0.0, "absorption_of_a_small_sphere_in_water_um2_per_um3": {"400 to 700 nm": 14, "700 to 1350 nm": 3.5}, "mean_interband_ε2_from_800_to_2500_nm": 24}, "ground_state": {"method": "r²SCAN", "program": "dft", "energy_above_hull_meV_per_atom": 155, "magnetic_order": "none"}, "notes_on_the_results": {"notes": ["The free electrons' plasma energy is 3.08 eV (2.6 along a, 3.5 along b and 3.0 along c). The plasmon is given for light polarised along b, where the crystal conducts best. That polarisation's ε₁ first rises through zero at 0.76 eV, but with an ε₂ of 23 that is too damped to count as a plasmon. The lowest zero that is sharp, or has little loss, is the plasmon at 13.69 eV.", "Up to 8 eV, the mean ε₂ of the transitions between bands has a local peak of 33 at 1.7 eV. For light polarised along b, the ε₂ of the transitions between bands is already over 1 at 0.3 eV, the lowest energy that is looked at, so no onset is given. A clear window, in which it stays under 1 just above the plasmon, is looked for only where the plasmon lies under 5 eV.", "At 633 nm, by axis, ε is 6.3 + 25i along a, −7.3 + 27i along b and −4.4 + 28i along c. Depending on the polarisation, it reflects 54% along a, 64% along b and 62% along c, a contrast of 10 points.", "The absorption of a small sphere of it in water has no strong, clear peak between 0.5 and 5 eV, but rises to 58 μm² per μm³ by 5 eV. The sphere's plasmon needs ε₁ near −3.5 and a small ε₂.", "From 4.13 eV to 5.81 eV, ε₁ is negative for one polarisation and positive for another, and that is the widest of several such stretches. But to count as hyperbolic it has to be larger in size than ε₂ in both, and no such range is 0.05 eV wide. Within that stretch it comes nearest at 5.48 eV, where ε is 3.0 + 8.1i along a, −5.1 + 6.6i along b and −5.4 + 7.2i along c."]}, "run_times": {"this_property": ["r²SCAN single point with independent-particle optics (12 atoms, 243 k-points, 186 bands, k·p interpolation between the k-points): 3.1 min on 4 vCPUs (AMD EPYC)."]}}